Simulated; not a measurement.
{"formula": "La6MoO12", "space_group": "R-3", "property": "large polarons", "method": {"name": "r²SCAN, by Fröhlich's model and Feynman's solution of it, from the band masses, the Born charges and the vibrations at Γ", "program": "dft", "known_error": "In our tests on six simple semiconductors and halides, the electrons' coupling lay within 20% of the value that follows from measurements in five (listed by Devreese, arXiv:cond-mat/0004497) and was half of it in CuCl (whose measured phonon we took from memory), and holes, edges of d or f bands and compounds of Pb, Bi or Po weren't tested."}, "notes": ["Masses are in electron masses, at the polar phonons' energy from each band edge, and α is the Fröhlich coupling. The model leaves out short-range forces, which can trap a carrier whatever its α.", "Here k is in the reciprocal vectors of the cell that is given.", "The remaining notes are on the crystal's structure and ground state.", "The gap in r²SCAN is typically 20 to 30% too narrow, by our tests."], "values": {"electron_frohlich_coupling": 9.94, "electron_polaron_binding_meV": null, "electron_polaron_mass_m_e": null, "hole_frohlich_coupling": null, "hole_polaron_binding_meV": null, "hole_polaron_mass_m_e": null, "mean_longitudinal_polar_phonon_meV": 65}, "structure": {"cell": {"a": 10.295, "c": 9.936}, "sites": [["La", "18f", 0.0481, 0.2565, 0.6487], ["Mo", "3a", 0, 0, 0], ["O", "18f", 0.0374, 0.2276, 0.4045], ["O", "18f", 0.0404, 0.1754, 0.8939]], "relaxed_in": "r²SCAN", "starting_structure": "a calculated one from the Alexandria database"}, "ground_state": {"method": "r²SCAN", "program": "dft", "energy_above_hull_meV_per_atom": 8, "magnetic_order": "none"}, "notes_on_the_results": {"notes": ["ε∞ is 4.58 and ε₀ is 31.6, and 1/ε∞ − 1/ε₀, as a mean over directions, is 0.186. The longitudinal polar modes that screen most lie between 47 and 78 meV.", "Electrons, at the zone-boundary point k = (0.5, 0.5, 0): the conductivity mass is 15, and α uses ⟨√m⟩² = 13. Summed over the polar modes, α is 9.94, and with a mean phonon of 65 meV the length √(ħ/2mω) is 2.1 Å. The polaron is bound by 862 meV, and its mass is 2300. With the band's anisotropy, the coupling adds to the polaron's mass, to first order, as α = 11.88 would in a round band. By direction and band, the masses run from about 5.1 to 50 or more, so one mass stands for them only roughly. The polaron's binding and mass count as no value, since so strongly coupled a carrier may well trap itself and hop, which a large polaron's model doesn't describe. Many carriers would lie further from the edge than the band was followed, so the conductivity mass and the polaron's mass are rough.", "Holes, at a point near k = (0.5, −0.42, 0.07): the conductivity mass is 5.7, and α uses ⟨√m⟩² = 6.5. Summed over the polar modes, α is 7.01, and with a mean phonon of 65 meV the length √(ħ/2mω) is 3.0 Å. The polaron is bound by 526 meV, and its mass is 140. With the band's anisotropy, the coupling adds to the polaron's mass, to first order, as α = 9.10 would in a round band. By direction and band, the masses run from about 1.8 to 29 or more, so one mass stands for them only roughly. The polaron's binding and mass are unsure, since so strongly coupled a carrier may well trap itself and hop, which a large polaron's model doesn't describe. None of these numbers for the holes counts as a value, since in some directions their band turns back short of the energy at which its mass is fitted, so that the fitted masses jump from one direction to the next.", "Each band within 0.12 eV of an edge is calculated out to 0.4 Å⁻¹ from it, and interpolated smoothly between the calculated directions. The conductivity mass is from the carriers' mean squared speed in those bands, by Boltzmann's weights. Their kT is set to two fifths of the phonons' energy, so that a parabolic band's current would be carried at that energy.", "For the coupling and the range of masses, a band is taken as a parabola in each direction, which understates α and the polaron's mass where it flattens further out. Where it doesn't reach the phonons' energy, the parabola is fitted where it comes nearest to that, and is rough. In the coupling, a split-off band counts by its Boltzmann factor at 300 K, or is left out if it's over 0.04 eV away and flat in some direction. A polaron's mass is the conductivity mass times the factor that Feynman's whole solution gives for the ellipsoid that best fits its band."]}, "run_times": {"this_property": ["r²SCAN DFPT Γ-point phonons, permittivity and Born charges with their ground state (19 atoms, 54 k-points): 4.1 min on 16 vCPUs (AMD EPYC).", "r²SCAN single point with band energies, 2 runs (19 atoms, 54 k-points): 19 s (bands at 189 k-points) and 59 s (bands at 393 k-points) on 16 vCPUs.", "r²SCAN single point with band energies (19 atoms, 54 k-points, bands at 1 k-point): 7 s on 4 vCPUs (AMD EPYC).", "Together these used 87 vCPU-minutes."]}}